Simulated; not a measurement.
{"formula": "Mg2CdO3", "space_group": "Cc", "property": "lattice thermal conductivity", "of": {"temperature_K": 600}, "method": {"name": "the phonons' Boltzmann equation with three-phonon, four-phonon and isotope scattering, and wave-like tunnelling between branches, on forces from r²SCAN", "program": "The DFT code, phono3py 4.13 and FourPhonon 1.3, with our own scripts for the force constants", "known_error": "In our test of r²SCAN near 300 K on 44 crystals that are bonded in three dimensions, it lay typically 13% above single crystals' measured values and 50% above polycrystals', and one in ten was off by a factor of 2."}, "notes": ["Mg and Cd are ordered here on sites with like surroundings, over which a real sample may mix them at random. The conductivity is the ordered model's. Scattering by disorder is left out, so the disordered alloy's may be several times lower, above all where it mixes unlike masses.", "The conductivity is a mean over directions, for the perfect lattice as it is at 0 K, whether or not that survives to this temperature.", "The force constants were fitted to the forces in 142 randomly displaced supercells, with Born charges found by perturbation theory with r²SCAN.", "The strongest bonds set the cubic forces' share, which says little of a loosely held atom.", "The carriers' medians are weighted by the heat that each mode carries, and that of the free path needn't be the product of the other two. These medians follow whichever modes still carry the heat, so more scattering can raise them.", "Branches are counted from the lowest at each wavevector.", "The phonons' mesh has 810 wavevectors, and a listed mode's share of the heat is that of all its equivalent wavevectors together. The modes nearest Γ also stand for the longer waves that the mesh misses, so their shares, and those of the lowest frequencies, depend on the mesh.", "Tunnelling between branches is in the conductivity, and is left out of the shares of the heat and of the medians.", "Wavevectors q are in the reciprocal axes of the conventional cell. After ≡ comes the shortest equivalent one.", "The remaining notes are on the crystal's structure and ground state.", "The gap of an oxide of Zn, Cd, In or tetravalent Sn in r²SCAN is often half the real one."], "caution": "The crystal's structure or ground state is in some doubt; see the notes after the results.", "structure": {"cell": {"a": 5.773, "b": 10.069, "c": 5.73, "beta": 108.78}, "sites": [["Mg", "4a", 0, 0.0827, 0], ["Mg", "4a", 0.0006, 0.2448, 0.4994], ["Cd", "4a", 0.0028, 0.4135, 0.0071], ["O", "4a", 0.3568, 0.0992, 0.1043], ["O", "4a", 0.362, 0.2666, 0.6335], ["O", "4a", 0.4041, 0.4187, 0.1359]], "relaxed_in": "r²SCAN", "starting_structure": "a calculated one from the Alexandria database"}, "values": {"conductivity_W_per_m_K": 7.3, "conductivity_by_axis_W_per_m_K": {"a": 8.0, "b": 6.1, "c": 8.2}, "principal_conductivities_W_per_m_K": [6.1, 7.5, 8.4], "isotopically_pure_conductivity_W_per_m_K": 7.4, "conductivity_in_100_nm_grains_W_per_m_K": 4.8, "conductivity_by_axis_within_one_100_nm_grain_W_per_m_K": {"a": 5.0, "b": 3.9, "c": 5.6}, "frequency_below_which_heat_is_carried_in_100_nm_grains_cm-1": {"50%": 70, "90%": 287}, "percent_of_heat_by_the_lowest_three_branches_in_100_nm_grains": 59, "lattice_thermal_diffusivity_mm2_per_s": 2.5, "isochoric_heat_capacity_MJ_per_m3_K": 2.93, "heat_carriers": {"median_free_path_nm": 53, "median_speed_km_per_s": 3.0, "median_lifetime_ps": 16, "percent_of_heat_capacity_that_carries_half_the_heat": 0.68}, "frequency_below_which_heat_is_carried_cm-1": {"50%": 55, "90%": 251}, "percent_of_heat_by_frequency_cm-1": {"0 to 50": 42, "50 to 100": 34, "100 to 150": 2, "150 to 200": 5, "200 to 250": 7, "250 to 300": 5, "300 to 350": 2, "over 350": 4}, "percent_of_heat_by_branch": {"1": 27, "2": 26, "3": 20, "4": 2, "5": 1, "6": 1, "7 to 36": 22}, "modes_that_carry_the_most_heat": [{"branch": 3, "at": "q = (0, 1/5, 0)", "equivalent_wavevectors": 2, "frequency_cm-1": 42, "speed_km_per_s": 6.0, "lifetime_ps": 51, "percent_of_heat": 3.2}, {"branch": 3, "at": "q = (1/9, 0, 0)", "equivalent_wavevectors": 2, "frequency_cm-1": 48, "speed_km_per_s": 6.7, "lifetime_ps": 36, "percent_of_heat": 2.7}, {"branch": 3, "at": "q = (1/9, 1/5, 0)", "equivalent_wavevectors": 4, "frequency_cm-1": 58, "speed_km_per_s": 5.8, "lifetime_ps": 25, "percent_of_heat": 2.5}, {"branch": 2, "at": "q = (1/9, 1/5, 0)", "equivalent_wavevectors": 4, "frequency_cm-1": 35, "speed_km_per_s": 4.1, "lifetime_ps": 46, "percent_of_heat": 2.3}, {"branch": 3, "at": "q = (0, 0, 1/9)", "equivalent_wavevectors": 2, "frequency_cm-1": 46, "speed_km_per_s": 6.1, "lifetime_ps": 37, "percent_of_heat": 2.3}, {"branch": 3, "at": "q = (0, 1/5, 1/9)", "equivalent_wavevectors": 4, "frequency_cm-1": 55, "speed_km_per_s": 5.2, "lifetime_ps": 22, "percent_of_heat": 1.8}, {"branch": 1, "at": "q = (1/9, 1/5, 0)", "equivalent_wavevectors": 4, "frequency_cm-1": 24, "speed_km_per_s": 3.8, "lifetime_ps": 42, "percent_of_heat": 1.7}, {"branch": 1, "at": "q = (1/9, 0, −1/9)", "equivalent_wavevectors": 2, "frequency_cm-1": 27, "speed_km_per_s": 3.4, "lifetime_ps": 84, "percent_of_heat": 1.7}], "heat_capacity_weighted_anharmonic_linewidth_percent_of_frequency": 1.9, "cubic_forces_at_classical_thermal_displacements_percent_of_harmonic": 29, "four_phonon_percent_of_heat_carrying_phonons_scattering": 13, "tunnelling_percent_of_conductivity": 6}, "ground_state": {"method": "r²SCAN", "program": "dft", "energy_above_hull_meV_per_atom": 126, "magnetic_order": "none"}, "notes_on_the_results": {"notes": ["The direction of the lowest principal value lies along b.", "The conductivity would be 15% higher without four-phonon scattering, and 1% lower in the relaxation-time approximation.", "Our own correction for the longest sound waves, which phono3py's mesh samples poorly, gives 13% of the conductivity.", "The grains' walls are taken to scatter every phonon. The conductivity in grains includes 0.42 W/(m K) of tunnelling, which was calculated again with the walls' scattering added to the modes' widths. The values by axis within one grain include tunnelling.", "Tunnelling isn't calculated again for the mean values without four-phonon scattering and with one isotope of each element, but is held at 0.42 W/(m K).", "By the fitted force constants, the lowest optical mode at Γ is 81 cm⁻¹, moving the atoms mostly along a, with 83% of its kinetic energy on Cd and 11% on O; and the lowest mode of the waves that double the cell, at the zone-boundary point q = (1, 0, 0) ≡ (0, 1, 0), is 58 cm⁻¹, with 82% of its kinetic energy on Cd and 12% on O. A mode can be low because its atoms are heavy, so these shares needn't show which atom is held most loosely.", "A separate calculation of its harmonic spectrum, by frozen waves, found no imaginary mode at its own wavevectors.", "The remaining notes are on the crystal's structure and ground state.", "Another structure of this formula, one from OQMD in space group P-3m1, lies 72 meV per atom below the crystal."]}, "run_times": {"this_property": ["Drawing of randomly displaced supercells: 2 s on 4 vCPUs (AMD EPYC).", "r²SCAN single point, 76 runs: from 6 s (60 atoms, 6 k-points) to 18 s (60 atoms, 12 k-points) on 16 vCPUs (AMD EPYC), summing to 13 min.", "r²SCAN single point, 70 runs: from 11 s (36 atoms, 6 k-points) to 24 s (48 atoms, 9 k-points) on 4 vCPUs (AMD EPYC), summing to 21 min.", "r²SCAN DFPT permittivity and Born charges with their ground state (12 atoms, 96 k-points, further k-points of its own for the field's response): 41 s on 16 vCPUs (AMD EPYC).", "phono3py and FourPhonon, phonon Boltzmann transport with three-phonon scattering and randomly sampled four-phonon processes, after a fit of force constants to given forces (12 atoms, 810 three-phonon q-points): 8.9 min on 16 vCPUs (AMD EPYC).", "Together these used 7.3 vCPU-hours."]}}